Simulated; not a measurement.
{"formula": "BiAlTaO6", "space_group": "P312", "property": "orbital make-up of the electronic states", "method": {"name": "r²SCAN, with Löwdin's projections of the states", "program": "our DFT code", "known_error": "In our tests on 61 crystals, our DFT code and VASP agreed within 0.05 eV on a centre and 1 point on a share nine times in ten, but another choice of orbitals often changes a share by 10 to 60% of itself, and typically moves a centre by 0.1 eV, or by 0.3 for an early metal's d and 0.7 for a metal's p."}, "notes": ["Our DFT code projects the states on free atoms' orbitals, made orthogonal by Löwdin's method, and our own script averages over energy, so counts and shares are approximate.", "A shell's centre is the mean energy of the middle 80% of its filled states, over all its element's atoms, and its marks are the means around their 10% and 90% points. Its count includes its share of the bonds, so a formally empty shell has one too.", "What a shell has below the lowest energy that is counted, as in the 2s bands of N, O and F, is left out, so its count can be short.", "Energies are from the Fermi level, and states are counted down to −12 eV, or −17 for Bi 6s. A shell may have gaps between its marks, so its centre is a mean and needn't be a level. Weight in a distant band can pull a mark far out, and the centre too.", "Densities of states are of both spins, and are converged to about 5%, except beside narrow peaks and in dips. Those at the Fermi level are averaged over about 0.1 eV, so beside a steep edge they take in its tail.", "The rest of the states lies in shells that aren't named, such as most elements' outer s, or in no orbital, as between the atoms. Most metals' empty p shells aren't projected on, so their neighbours' counts and shares take in part of that weight.", "These states are calculated without spin–orbit coupling, which would split Bi 6p and Ta 5d."], "caution": "The crystal's structure or ground state is in some doubt; see the notes after the results.", "values": {"filled_shells": {"Bi 6s": {"electrons_per_atom": 1.5, "centre_eV": -8.72, "lower_mark_eV": -10.1, "upper_mark_eV": -0.8}, "Bi 6p": {"electrons_per_atom": 1.1, "centre_eV": -4.8, "lower_mark_eV": -6.3, "upper_mark_eV": -2.7}, "Al 3p": {"electrons_per_atom": 0.6, "centre_eV": -4.53, "lower_mark_eV": -5.9, "upper_mark_eV": -2.4}, "Ta 5d": {"electrons_per_atom": 2.3, "centre_eV": -4.45, "lower_mark_eV": -6.2, "upper_mark_eV": -2.2}, "O 2p": {"electrons_per_atom": 5.0, "centre_eV": -3.19, "lower_mark_eV": -5.8, "upper_mark_eV": -1.3}}, "states_at_the_fermi_level_per_eV_per_atom": 0.31, "mean_states_per_eV_per_atom_in_ranges_from_the_fermi_level": {"−1.5 to 0 eV": 0.36, "−0.3 to 0 eV": 0.23, "0 to 0.3 eV": 0.27, "0 to 1.5 eV": 0.074}, "shares_at_the_fermi_level_percent": {"O 2p": 67, "Bi 6s": 22, "Ta 5d": 4, "Al 3p": 1, "Bi 6p": 1, "the rest": 5}, "states_at_the_fermi_level_per_eV_per_atom_of_its_element": {"Bi 6s": 0.62, "Bi 6p": 0.019, "Al 3p": 0.034, "Ta 5d": 0.12, "O 2p": 0.32}}, "structure": {"cell": {"a": 5.118, "c": 4.713}, "sites": [["Bi", "1a", 0, 0, 0], ["Al", "1d", "1/3", "2/3", 0.5], ["Ta", "1f", "2/3", "1/3", 0.5], ["O", "6l", 0.0107, 0.3678, 0.2784]], "relaxed_in": "r²SCAN", "starting_structure": "a calculated one from the Alexandria database"}, "ground_state": {"method": "r²SCAN", "program": "our DFT code", "energy_above_hull_meV_per_atom": 111, "magnetic_order": "none"}, "notes_on_the_results": {"notes": ["Within 1.5 eV of the Fermi level the density of states, per eV and atom and averaged over about 0.1 eV, is highest (1.07) at −1.20 eV. Within 1.5 eV of the Fermi level it is lowest (0.000) at the upper end of that range.", "The remaining notes are on the crystal's structure and ground state.", "By the formula's charges, its Bi has a partly filled s shell, so in the real crystal those ions may split into two valences and open a gap. In our tests BaBiO₃, SrBiO₃ and BiO₂ were metals with one Bi site, but had gaps in lower forms with two."]}, "run_times": {"this_property": ["Our DFT code, r²SCAN single point with density of states (9 atoms, 8×8×8 k-mesh, 3,150-point k-mesh for the density of states): 20 s on 16 vCPUs (Intel Xeon)."]}}